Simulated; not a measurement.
{"formula": "Sr2Pt2Zn15", "space_group": "R-3m", "property": "Bader charges", "method": {"name": "r²SCAN, with Bader's analysis of the density", "program": "our DFT code", "known_error": "In our tests on over 100 crystals, our DFT code's and VASP's mean charges of an element differed by 0.01 e in the median, and by about 0.3 e at most, in perchlorates, where our DFT code's match a calculation with all the electrons."}, "notes": ["Sites are numbered by element in the order of the structure's list, and are given only where an element's atoms differ by 0.05 e or more.", "A Bader charge is not an oxidation state: in a salt it's usually smaller, and in an alloy it also counts how the atoms share the space.", "Our own script averages the atoms' charges, and gives any maximum of the density on a bond between two like atoms of a non-metal or metalloid to those atoms.", "Electrons between the atoms, as in an electride, count as an atom's unless the density has a maximum there.", "The values leave out spin–orbit coupling."], "structure": {"cell": {"a": 9.068, "c": 13.182}, "sites": [["Sr", "6c", 0, 0, 0.3419], ["Pt", "6c", 0, 0, 0.1093], ["Zn", "9d", 0.5, 0, 0.5], ["Zn", "18f", 0.2813, 0, 0], ["Zn", "18h", 0.1652, 0.8348, 0.1783]], "relaxed_in": "r²SCAN", "starting_structure": "a calculated one from the Alexandria database"}, "values": {"mean_charges_e": {"Sr": 1.33, "Pt": -0.98, "Zn": -0.05}, "charges_of_unlike_sites_e": {"Zn1": 0.08, "Zn2": -0.07, "Zn3": -0.09}, "mean_basin_volumes_Å3": {"Sr": 18.1, "Pt": 21.4, "Zn": 15.6}}, "ground_state": {"method": "r²SCAN", "program": "our DFT code", "energy_above_hull_meV_per_atom": 67, "magnetic_order": "none"}, "run_times": {"this_property": ["Our DFT code, r²SCAN single point with Bader charges (19 atoms, 400 k-points): 14 s on 16 vCPUs (AMD EPYC)."]}}